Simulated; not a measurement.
{"formula": "Rb2SeS", "space_group": "Cmcm", "property": "relaxed structure and formation energy", "method": {"name": "r²SCAN+rVV10", "program": "dft"}, "notes": ["A learned potential took the relaxation's first steps, and DFT finished it. No distortion of lower symmetry was looked for, except any that an order of spins or orbitals brings, so the crystal may be unstable against one.", "The hull is built from a list of measured and predicted phases of these elements, in the same method. Most of those were relaxed by a learned potential and then loosely by DFT, which in a few left the potential's cell as it was.", "The formation energy is relative to bcc Rb, trigonal Se and orthorhombic S₈.", "Our list of phases has no other structure of this formula, so none was compared.", "The gap in r²SCAN+rVV10 is typically 20 to 30% too narrow, by our tests."], "values": {"formation_energy_eV_per_atom": -1.08, "energy_above_hull_meV_per_atom": 31, "cohesive_energy_eV_per_atom": 2.94, "band_gap_eV": 1.28, "gap_is_direct": true, "least_direct_gap_eV": 1.28, "density_g_per_cm3": 3.47, "volume_Å3_per_atom": 33.74, "magnetic_order": "none", "dimensions_of_bonding": 3, "is_polar": false, "nearest_neighbours_Å": {"Se–S": 2.27, "Rb–S": 3.28}, "neighbours": {"Rb": "3 S (2 at 3.28 and 1 at 3.33 Å), 1 Rb at 3.40 Å and 4 Se (2 at 3.51 and 2 at 3.69 Å)", "Se": "1 S at 2.27 Å and 8 Rb (4 at 3.51 and 4 at 3.69 Å)", "S": "1 Se at 2.27 Å and 6 Rb (4 at 3.28 and 2 at 3.33 Å)"}, "lowest_mixture_of_other_formulas": [{"formula": "Rb2S2", "space_group": "P-62m", "share_of_atoms": 0.5, "formation_energy_eV_per_atom": -1.103, "structure_is_from": "the Materials Project"}, {"formula": "Rb2Se2", "space_group": "Pbam", "share_of_atoms": 0.5, "formation_energy_eV_per_atom": -1.117, "structure_is_by_analogy": true}], "energy_above_that_mixture_meV_per_atom": 31}, "structure": {"cell": {"a": 4.615, "b": 13.523, "c": 8.649}, "sites": [["Rb", "8f", 0, 0.1256, -0.0035], ["Se", "4c", 0, 0.517, 0.25], ["S", "4c", 0, 0.6853, 0.25]], "relaxed_in": "r²SCAN+rVV10", "before_relaxation": {"source": "a calculated one from the Alexandria database", "space_group": "Cmcm", "cell": {"a": 4.751, "b": 14.01, "c": 8.82}, "sites": [["Rb", "8f", 0, 0.1268, 0.0029], ["Se", "4c", 0, 0.5231, 0.25], ["S", "4c", 0, 0.687, 0.25]]}}, "notes_on_the_results": {"notes": ["The relaxed crystal is itself among the listed phases, one from Alexandria.", "No moments survive from a start with parallel spins.", "The band gap is direct, at the zone-boundary point k = (0, 1, 0). Here k is in the reciprocal axes of the conventional cell."], "on_the_method": {"known_error": "On compounds with a large volume per atom in our tests, it missed measured formation enthalpies by 0.06 eV per atom and volumes by 1.7% on average. Its competing phases and elements may have used any of our builds. Put on one zero, their energies agreed within 0.13 meV per atom in nine of ten, but about one magnetic run in fifty ended in another state."}}, "run_times": {"relaxation_and_ground_state": ["The learned potential PET-MAD, first guess at the structure, which DFT may not use (8 atoms): 13 s on 4 vCPUs (AMD EPYC).", "r²SCAN+rVV10 single point, 2 runs (8 atoms): 13 s (45 k-points, spin-polarised) and 22 s (144 k-points) on 4 vCPUs (Intel Xeon).", "r²SCAN+rVV10 relaxation (8 atoms, 45 k-points, 6 steps): 10 s on 4 vCPUs (AMD EPYC).", "r²SCAN+rVV10 single point with band energies (8 atoms, 45 k-points, bands at 82 k-points): 7 s on 16 vCPUs (Intel Xeon).", "r²SCAN+rVV10 single point with band energies (8 atoms, 45 k-points, bands at 24 k-points): 8 s on 4 vCPUs (AMD EPYC).", "Together these used 6.3 vCPU-minutes."]}}